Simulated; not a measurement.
{"formula": "Ag3Bi3MnSe8", "space_group": "R-3m", "property": "band gap", "method": {"name": "HSE06, without phonons or spin–orbit coupling", "program": "dft", "known_error": "In our tests HSE06 left no gap in two magnets that are measured to have one of about 1 eV or more."}, "notes": ["The calculation keeps the crystal's symmetry, so it could miss a gap that needs orbitals or charges to order, or atoms to pair.", "The remaining notes are on the crystal's structure and ground state.", "Without a U, r²SCAN+rVV10 can turn an insulating sulfide or selenide with moments into a metal, as r²SCAN did GaV₄S₈ in our tests, though most such metals had no gap in HSE06 either.", "r²SCAN+rVV10 can give a metal moments that are too large, or that the real one lacks, and can choose the wrong order."], "values": {"band_gap_eV": 0.0}, "structure": {"cell": {"a": 8.136, "c": 19.504}, "sites": [["Ag", "9d", 0.5, 0, 0.5], ["Bi", "9e", 0.5, 0, 0], ["Mn", "3a", 0, 0, 0], ["Se", "6c", 0, 0, 0.2449], ["Se", "18h", 0.1486, 0.8514, 0.0799]], "relaxed_in": "r²SCAN+rVV10", "starting_structure": "a calculated one from the Alexandria database"}, "ground_state": {"method": "r²SCAN+rVV10", "program": "dft", "energy_above_hull_meV_per_atom": 45, "band_gap_eV": 0.0, "band_gap_with_spin_orbit_eV": 0.0, "magnetic_order": "ferromagnetic"}, "notes_on_the_results": {"notes": ["It isn't counted as a half-metal in HSE06: the minority spin has a gap of 1.02 eV, but the Fermi level lies at or beyond its lower edge.", "The remaining notes are on the crystal's structure and ground state.", "The ground state's Fermi level lies about 0.5 eV below a gap of about 0.4 eV, with 2 holes between them for every 15 atoms."]}, "run_times": {"this_property": ["HSE06 single point with band energies, 2 runs (15 atoms, 50 k-points, bands at 8 k-points, spin-polarised): 88 s to 1.8 min each on 32 vCPUs (AMD EPYC).", "PBEsol+U single point, 2 runs (15 atoms, 9 k-points, spin-polarised): 11 s each on 4 vCPUs (AMD EPYC).", "PBEsol+U search for the lowest filling of the orbitals (15 atoms, 9 k-points, spin-polarised, light settings): 14 s on 4 vCPUs (AMD EPYC).", "Together these used 1.8 vCPU-hours."]}}